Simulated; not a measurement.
{"formula": "FeNiPt4Ga2", "space_group": "P4/mmm", "property": "magnetocrystalline anisotropy and orbital moments", "method": {"name": "r²SCAN with spin–orbit coupling, in the projected form, by second variation, summed by tetrahedra", "program": "dft", "known_error": "On 20 ferromagnetic metals in our tests, given their measured structures and orders, it had the measured easy direction for 16 and the anisotropy constant within a factor of two for 10, but another order can reverse its sign. r²SCAN has no unique form for spins that can tilt. On 60 random magnets with small cells, in the DFT code but with smearing, older PAW data and coarser k-meshes, the spin–orbit part in its multicollinear form, which we trust less, differed from the projected form's by a median of 21%, and had the other sign for 6. In the projected form, second variation came within 10% of self-consistent runs for 56 of the 58 of those that had both."}, "notes": ["In the calculated order, spins are opposed in all of the Fe–Ni pairs at 4.23 Å and in none of the Fe–Fe pairs at 4.51 Å. The real crystal's pattern can be another.", "The anisotropy field is 2K/M, the magnetic hardness is √(K/μ₀M²), and the bound on the energy product is for a coercivity as large as that field.", "With so heavy an element, second variation can be a third off a self-consistent result.", "The anisotropy is for 0 K, and includes the dipolar energy. We haven't tested the orbital moments against measurements.", "An element's sites are numbered as they come in the structure.", "The remaining notes are on the crystal's structure and ground state.", "r²SCAN puts the magnetic metals Cr, Fe and Co too low in energy beside many of their compounds, so one that has been made can seem unstable, most of all where that element is among its competing phases.", "r²SCAN can give a metal moments that are too large, or that the real one lacks, and can choose the wrong order."], "structure": {"cell": {"a": 4.513, "c": 5.547}, "sites": [["Fe", "1a", 0, 0, 0], ["Ni", "1d", 0.5, 0.5, 0.5], ["Pt", "4i", 0, 0.5, 0.2513], ["Ga", "1b", 0, 0, 0.5], ["Ga", "1c", 0.5, 0.5, 0]], "relaxed_in": "r²SCAN", "starting_structure": "a calculated one from the Open Quantum Materials Database"}, "values": {"anisotropy_constant_MJ_per_m3": 6.91, "anisotropy_energy_meV_per_magnetic_atom": 2.4, "easy_axis": "c", "direction_is_clear_of_the_k_point_error": true, "anisotropy_field_T": 63, "magnetic_hardness_parameter": 10.72, "bound_on_the_energy_product_kJ_per_m3": 15, "spin_magnetisation_T": 0.27, "orbital_moments_μB": {"spins along c": {"Fe": 0.018, "Ni": 0.022, "Pt": 0.009, "Ga1": 0.003, "Ga2": 0.005}, "spins along a": {"Fe": 0.048, "Ni": 0.018, "Pt": 0.013, "Ga1": -0.005, "Ga2": -0.005}}}, "ground_state": {"method": "r²SCAN", "program": "dft", "energy_above_hull_meV_per_atom": 66, "magnetic_order": "ferrimagnetic"}, "notes_on_the_results": {"notes": ["Spin–orbit coupling is added to the collinear state by second variation. In r²SCAN the spin moments within atomic spheres are Fe 3.30, Ni −0.81, Pt 0.05, Ga1 −0.03 μB. The magnetic atoms are taken to be those of Fe and Ni.", "The easy axis is c. Spins at right angles to it, along a, cost 2.44 meV per magnetic atom more, so K = 6.91 MJ/m³, to within about 0.20 from the k-points and how they are summed.", "In meV per magnetic atom, the energy along a less that along c is made of +2.38 from spin–orbit coupling in second variation with smearing, +0.06 from removing the smearing and −0.01 from the dipolar fields between the atoms (without a sample's shape). Half the change in each element's spin–orbit energy is Fe −0.16, Ni −0.06, Pt +2.42, Ga −0.02. That splits what two elements cause together equally between them, and would add up to the first part if second order were exact.", "Orbital moments are means over a site's atoms, projected on orthogonalised (Löwdin) atomic orbitals, in second variation, and positive where parallel to the atom's spin.", "The dipolar part is summed over the spin density of the run without spin–orbit coupling. It leaves out each atom's field on itself, taking an atom to be all the points that lie nearest to it.", "In its projected form, r²SCAN sees the spin density only along the direction that is being tested, so a tilt of the spins away from that direction has no exchange field.", "By the DFT code's own check, the state without spin–orbit coupling may be unstable. No lower one was sought, and it could have another anisotropy.", "The finest k-mesh has 3,072 points. The directions' energies are summed on it by tetrahedra, which have no smearing but converge more slowly with the k-mesh. The density, the spin and orbital moments and the elements' shares have a Gaussian smearing of 0.1 eV. The PAW data and the cutoff, of 627 eV, are the defaults of the DFT code."]}, "run_times": {"this_property": ["r²SCAN single point (8 atoms, 384 k-points, spin-polarised): 26 s on 4 vCPUs (Intel Xeon).", "NumPy and SciPy, dipolar sum over the spin density: 4 s on 4 vCPUs (Intel Xeon).", "r²SCAN single point with force-theorem magnetic anisotropy, continued from the converged state (8 atoms, 384 k-points, 3,072-point k-mesh for the non-self-consistent bands, spin-polarised): 2.7 min on 4 vCPUs (Intel Xeon).", "Together these used 13 vCPU-minutes."]}}